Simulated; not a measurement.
{"formula": "PbZrO4", "space_group": "I4_1md", "property": "infrared spectrum", "method": {"name": "r²SCAN, from the harmonic vibrations at Γ and the Born charges", "program": "dft", "known_error": "In our tests of r²SCAN on 200 measured infrared and Raman lines of 41 crystals, half of the frequencies were within 1.6% and nine in ten within 7%, soft ones worst, but no intensity was compared with a measurement."}, "notes": ["By symmetry, the optical modes are 6B1 + 2B2, seen in Raman spectra alone; 5A1 + 9E, seen in both Raman and infrared spectra; and 2A2, seen in neither.", "Only a few kinds of bond are examined in naming a mode's motion, so it may also stretch others.", "The lines are at their harmonic, transverse frequencies. Stability away from Γ wasn't calculated. Intensities are areas, averaged over directions and for a mole of the formula as it's written. A relative one has the largest as 100, and is null where symmetry forbids the line. Brackets give the direction of the field that is absorbed. Only the main shares of the kinetic energy are given.", "r²SCAN can greatly overstate the polar distortion of a salt of Pb or Bi, and the frequencies and the static permittivity may then be well off.", "The values leave out spin–orbit coupling.", "The remaining notes are on the crystal's structure and ground state.", "The gap in r²SCAN is typically 20 to 30% too narrow, by our tests."], "values": {"infrared_active_lines": 14, "strongest_line_cm-1": 318, "its_intensity_km_per_mol": 2709, "total_intensity_km_per_mol": 7484, "highest_polar_longitudinal_frequency_cm-1": 666, "lines": [{"frequency_cm-1": 53, "symmetry": "E (⊥ c)", "relative_intensity": 0, "raman_active": true, "kinetic_energy": "Pb 42%, Zr 39%, O 19%"}, {"frequency_cm-1": 102, "symmetry": "B1", "relative_intensity": null, "raman_active": true, "kinetic_energy": "Pb 72%, Zr 24%"}, {"frequency_cm-1": 105, "symmetry": "B2", "relative_intensity": null, "raman_active": true, "kinetic_energy": "O 100%"}, {"frequency_cm-1": 163, "symmetry": "E (⊥ c)", "relative_intensity": 12, "raman_active": true, "kinetic_energy": "Pb 56%, Zr 30%"}, {"frequency_cm-1": 176, "symmetry": "E (⊥ c)", "relative_intensity": 30, "raman_active": true, "kinetic_energy": "O 72%, Pb 22%"}, {"frequency_cm-1": 206, "symmetry": "E (⊥ c)", "relative_intensity": 25, "raman_active": true, "kinetic_energy": "O 79%, Zr 16%"}, {"frequency_cm-1": 206, "symmetry": "B2", "relative_intensity": null, "raman_active": true, "kinetic_energy": "O 100%"}, {"frequency_cm-1": 209, "symmetry": "A2", "relative_intensity": null, "raman_active": false, "kinetic_energy": "O 100%"}, {"frequency_cm-1": 254, "symmetry": "E (⊥ c)", "relative_intensity": 7, "raman_active": true, "kinetic_energy": "Zr 81%"}, {"frequency_cm-1": 256, "symmetry": "A1 (∥ c)", "relative_intensity": 0, "raman_active": true, "kinetic_energy": "Zr 55%, Pb 38%"}, {"frequency_cm-1": 262, "symmetry": "B1", "relative_intensity": null, "raman_active": true, "kinetic_energy": "Zr 72%, Pb 25%"}, {"frequency_cm-1": 318, "symmetry": "A1 (∥ c)", "relative_intensity": 100, "raman_active": true, "kinetic_energy": "O 77%, Zr 19%", "motion": "stretches Zr–O and Pb–O"}, {"frequency_cm-1": 341, "symmetry": "A2", "relative_intensity": null, "raman_active": false, "kinetic_energy": "O 100%"}, {"frequency_cm-1": 376, "symmetry": "E (⊥ c)", "relative_intensity": 3, "raman_active": true, "kinetic_energy": "O 99%", "motion": "stretches Pb–O"}, {"frequency_cm-1": 404, "symmetry": "A1 (∥ c)", "relative_intensity": 0, "raman_active": true, "kinetic_energy": "O 99%", "motion": "stretches Pb–O"}, {"frequency_cm-1": 420, "symmetry": "B1", "relative_intensity": null, "raman_active": true, "kinetic_energy": "O 100%", "motion": "stretches Pb–O and Zr–O"}, {"frequency_cm-1": 442, "symmetry": "E (⊥ c)", "relative_intensity": 34, "raman_active": true, "kinetic_energy": "O 97%", "motion": "stretches Zr–O"}, {"frequency_cm-1": 444, "symmetry": "B1", "relative_intensity": null, "raman_active": true, "kinetic_energy": "O 95%", "motion": "stretches Pb–O and Zr–O"}, {"frequency_cm-1": 446, "symmetry": "E (⊥ c)", "relative_intensity": 37, "raman_active": true, "kinetic_energy": "O 98%", "motion": "stretches Zr–O and Pb–O"}, {"frequency_cm-1": 509, "symmetry": "E (⊥ c)", "relative_intensity": 27, "raman_active": true, "kinetic_energy": "O 97%", "motion": "stretches Pb–O"}, {"frequency_cm-1": 550, "symmetry": "A1 (∥ c)", "relative_intensity": 0, "raman_active": true, "kinetic_energy": "O 100%", "motion": "stretches Zr–O"}, {"frequency_cm-1": 604, "symmetry": "B1", "relative_intensity": null, "raman_active": true, "kinetic_energy": "O 99%", "motion": "stretches Pb–O"}, {"frequency_cm-1": 624, "symmetry": "A1 (∥ c)", "relative_intensity": 1, "raman_active": true, "kinetic_energy": "O 99%", "motion": "stretches Pb–O and Zr–O"}, {"frequency_cm-1": 730, "symmetry": "B1", "relative_intensity": null, "raman_active": true, "kinetic_energy": "O 100%", "motion": "stretches Zr–O"}]}, "structure": {"cell": {"a": 6.94, "c": 6.709}, "sites": [["Pb", "4a", 0, 0, 0], ["Zr", "4a", 0, 0, 0.4937], ["O", "8b", 0, 0.3033, 0.5061], ["O", "8b", 0, 0.3074, 0.9905]], "relaxed_in": "r²SCAN", "starting_structure": "a calculated one from the Alexandria database"}, "ground_state": {"method": "r²SCAN", "program": "dft", "energy_above_hull_meV_per_atom": 67, "magnetic_order": "none"}, "notes_on_the_results": {"notes": ["The Born charges, as means over directions and each element's atoms, are 4.69 for Pb, 6.00 for Zr and −2.67 for O. A line's dipole needn't follow from the mean Born charges, since their principal values run from −4.15 to −1.32 for O.", "The remaining notes are on the crystal's structure and ground state.", "Another structure of this formula, one built by analogy with a form of ZrGeO₄, in space group I4_1/a, lies 20 meV per atom below the crystal."]}, "run_times": {"this_property": ["r²SCAN DFPT Γ-point phonons, permittivity and Born charges with their ground state (12 atoms, 192 k-points, further k-points of its own for the field's response): 39 s on 16 vCPUs (AMD EPYC)."]}}